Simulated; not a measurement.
{"formula": "Sr2FeReO6", "space_group": "I4/m", "property": "surface energy and work function", "of": {"face": "(1 0 1)", "termination": "half a plane of Fe, with O at 1.02 Å beneath it as cut"}, "method": {"name": "r²SCAN on a slab", "program": "dft", "known_error": "In our r²SCAN tests on four faces of Fe and Ni, work functions were 0.25 to 1.0 eV too low, and Fe's mean surface energy matched measurement; other magnets' are untested."}, "notes": ["The slab was started in the crystal's magnetic order, and no other was tried at the face.", "The surface stress is rough: in our test on one face of a metal, it went from 0.8 to 1.9 N/m with the mesh and the thickness.", "The moments are sizes, for each element's outermost atoms, however deep those lie. Each is within a sphere whose radius is about 0.4 of its atom's shortest bond, so a change in that bond at the face changes the value by that alone.", "The cut leaves half of one plane on each side, and a face that ends in a whole plane can have very different values.", "The cut breaks 22.3 Sr–O (2.63 to 2.96 Å) and 11.2 Fe–O (2.02 Å) bonds per nm², for the two new faces together.", "The slab's atoms weren't shaken in DFT, so any distortion that orders the orbitals at the face may have been missed. In our tests with a U on six faces whose ions have a choice of orbitals, shaking lowered two surface energies, by 12 and 23%.", "The slab is bare and stoichiometric. A learned potential (PET-OMat) chose its cut and starting positions, from which r²SCAN relaxed it. A reconstruction may have been missed, and no other thickness was tried.", "The values leave out spin–orbit coupling.", "The remaining notes are on the crystal's structure and ground state.", "Without a U, r²SCAN can turn an insulating oxide or halide with moments into a metal.", "The magnetic orders were compared without spin–orbit coupling, which is strong on Re, and can change which is lowest.", "r²SCAN can give a metal moments that are too large, or that the real one lacks, and can choose the wrong order."], "caution": "Some of these results are doubtful; see the notes after them.", "structure": {"cell": {"a": 5.554, "c": 7.915}, "sites": [["Sr", "4d", 0, 0.5, 0.25], ["Fe", "2a", 0, 0, 0], ["Re", "2b", 0, 0, 0.5], ["O", "4e", 0, 0, 0.2554], ["O", "8h", 0.2255, 0.285, 0]], "relaxed_in": "r²SCAN", "starting_structure": "a calculated one from the Materials Project", "slab": {"atoms": 60, "thickness_A": 13.6, "surface_cell": {"a": 5.58, "b": 9.63, "gamma": 90.3}}}, "values": {"surface_energy_J_per_m2": 1.09, "work_function_eV": 3.25, "tensile_surface_stress_averaged_over_directions_N_per_m": -1.3, "outer_atoms_move_out_from_slab_middle_A": {"Fe": -0.58}, "moment_within_spheres_of_topmost_atoms_μB": {"Fe": 2.97, "Re": 0.42}, "their_moment_within_spheres_in_the_crystal_μB": {"Fe": 3.73, "Re": 0.68}}, "ground_state": {"method": "r²SCAN", "program": "dft", "energy_above_hull_meV_per_atom": 0, "magnetic_order": "ferrimagnetic"}, "notes_on_the_results": {"notes": ["In r²SCAN+U (U = 2.5 eV on Fe) the crystal is a metal. Here it's relaxed and cut without the U, which our slabs keep only for closed shells, or for magnets with a clear gap. The slab's d or f electrons may still have settled in other orbitals than the crystal's, which isn't checked directly.", "Another cut of this face gives 1.11 J/m², as the mean of its two sides."]}, "run_times": {"this_property": ["The learned potential PET-OMat, first guess at the structure, which DFT may not use (10 atoms): 12 s on 4 vCPUs (AMD EPYC).", "The learned potential PET-OMat, screening and relaxations of candidate slabs, 3 runs (at most 96 atoms): from 67 s (1 face) to 4.8 min (12 faces) on 16 vCPUs, summing to 7.5 min.", "r²SCAN relaxation in a fixed cell, 5 runs (spin-polarised, cell with vacuum): from 95 s (30 atoms, 49 k-points, 8 steps) to 3.4 min (60 atoms, 28 k-points, 7 steps) on 16 vCPUs (AMD EPYC), summing to 12 min.", "r²SCAN single point, 10 runs (spin-polarised): from 54 s (30 atoms, 100 k-points, cell with vacuum) to 3.5 min (60 atoms, 49 k-points, cell with vacuum) on 16 vCPUs (AMD EPYC), summing to 19 min.", "Together these used 10 vCPU-hours.", "These runs were for 5 cuts of its faces together."]}}